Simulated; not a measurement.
{"formula": "BiRhF6", "space_group": "R-3", "property": "lattice thermal conductivity", "of": {"temperature_K": 300}, "method": {"name": "harmonic phonons by finite displacements in r²SCAN", "program": "Our DFT code for the forces and phonopy 4.13 for the interpolation, with our own scripts for the force constants and sums", "known_error": "In our tests of r²SCAN, 11 of 136 crystals with a measured structure had an imaginary mode, and in 7 crystals whose lowest mode was at 20i to 73i cm⁻¹, VASP's lay within 9 cm⁻¹ of it."}, "notes": ["Wavevectors q are in the reciprocal axes of the conventional cell.", "The vibrations are calculated without spin–orbit coupling, which can shift them with such heavy atoms.", "The remaining notes are on the crystal's structure and ground state.", "Without spin–orbit coupling, the gap in r²SCAN of a compound of Pb, Bi or Po can be far wider than the real one, as it is in PbTe and Bi₂Te₃.", "With spin–orbit coupling a gap in r²SCAN is usually too narrow, so it needn't be nearer the real one than the gap without."], "structure": {"cell": {"a": 5.232, "c": 14.912}, "sites": [["Bi", "3a", 0, 0, 0], ["Rh", "3b", 0, 0, 0.5], ["F", "18f", -0.0088, 0.3009, 0.5784]], "relaxed_in": "r²SCAN", "starting_structure": "a calculated one from the Alexandria database"}, "values": {"conductivity_W_per_m_K": null}, "ground_state": {"method": "r²SCAN", "program": "our DFT code", "energy_above_hull_meV_per_atom": 53, "magnetic_order": "none"}, "notes_on_the_results": {"notes": ["No conductivity was calculated, since the Boltzmann equation needs every phonon to be real.", "There are imaginary modes at 2 of the 4 wavevectors that were calculated. The lowest calculated mode is 24i cm⁻¹ at q = (0, 1/2, 1). It has 35% of its kinetic energy on F, 33% on Rh and 31% on Bi, and moves the atoms mostly perpendicular to c. So the crystal would probably distort at 0 K, unless zero-point motion prevents it. Heat can make such a structure stable, which harmonic phonons can't show."]}, "run_times": {"this_property": ["Our DFT code, r²SCAN single point, 11 runs (8 atoms, 6×6×6 k-mesh): 7 to 21 s each on 4 vCPUs (AMD EPYC), summing to 3.0 min.", "Our DFT code, r²SCAN single point, 32 runs (16 atoms, 108 k-points): 9 to 13 s each on 16 vCPUs (AMD EPYC), summing to 5.8 min.", "Our DFT code, r²SCAN DFPT permittivity and Born charges with their ground state (8 atoms, 5×5×5 k-mesh, further k-points of its own for the field's response): 10 s on 16 vCPUs (AMD EPYC).", "phonopy, phonon spectrum and thermal properties from given force constants (8 atoms): 3 s on 4 vCPUs (AMD EPYC).", "phonopy, phonon density of states from given force constants (8 atoms): 2 s on 4 vCPUs (AMD EPYC).", "Together these used 1.8 vCPU-hours."]}}